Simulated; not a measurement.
{"formula": "Sr8In2Sn", "space_group": "C2/m", "property": "magnetic ground state among collinear orders", "method": {"name": "r²SCAN", "program": "dft", "known_error": "On metals with no moment on V to Ni or in an f shell in our tests, it told rightly whether a magnet has a net moment or is an antiferromagnet in 4 of 7, gave moments to 7 of 18 that have no magnetic order, and made weak magnets' moments several times too large. Its competing phases and elements may have used any of our builds. Put on one zero, their energies agreed within 0.13 meV per atom in nine of ten, but about one magnetic run in fifty ended in another state."}, "notes": ["The moments are spins alone, and a site's is that within a sphere whose radius is about 0.4 of its atom's shortest bond.", "A label such as Sr1 counts that element's sites, in the structure's order.", "The values with spin–orbit coupling rest on a further run, with no atom moved and the spins started along c. All the others leave it out.", "The polarisation is averaged over about 0.1 eV."], "caution": "Some of these results are doubtful; see the notes after them.", "values": {"magnetic_order": "ferromagnetic", "kind_of_order_is_decided_in_this_method": true, "net_moment_μB_per_formula_unit": 1.94, "magnetisation_T": 0.05, "site_moments_μB": {"Sr1": 0.1, "Sr2": 0.05, "Sr3": 0.07, "Sr4": 0.07, "In": -0.05, "Sn": -0.09}, "spin_polarisation_at_fermi_level_percent": 80, "with_spin_orbit": {"net_spin_moment_μB_per_formula_unit": 1.85}, "without_it_on_the_same_k_points": {"net_spin_moment_μB_per_formula_unit": 1.85}, "list_of_orders": [{"order": "parallel spins", "energy_meV_per_magnetic_atom": 0}, {"order": "parallel spins with another filling of the orbitals", "energy_meV_per_magnetic_atom": 7.0}, {"order": "no moments", "energy_meV_per_magnetic_atom": 15.3}]}, "structure": {"cell": {"a": 20.481, "b": 5.784, "c": 8.1, "beta": 109.66}, "sites": [["Sr", "4i", 0.0967, 0, 0.4424], ["Sr", "4i", 0.1657, 0, 0.9581], ["Sr", "4i", 0.2948, 0, 0.6936], ["Sr", "4i", 0.4727, 0, 0.2122], ["In", "4i", 0.3201, 0, 0.3027], ["Sn", "2a", 0, 0, 0]], "relaxed_in": "r²SCAN", "starting_structure": "a calculated one from the Alexandria database"}, "ground_state": {"method": "r²SCAN", "program": "dft", "energy_above_hull_meV_per_atom": 28}, "notes_on_the_results": {"notes": ["By their coarse meshes of k-points, the list's energies can be several meV off.", "DFT often gives a metal weak moments that the real one lacks, so this one's may not be real.", "This is the lowest state found from eight collinear starts. The list's distances and energies, per magnetic atom, are from rougher runs with fewer k-points, on the structure relaxed from parallel spins. With the two compared states relaxed and with the full k-points, the best other state lies 15.2 meV per magnetic atom higher. The atoms that count as magnetic here are 3/4 of the Sr, all of the In and all of the Sn.", "It isn't a half-metal: the minority spin has a gap of 0.38 eV, but the Fermi level lies 0.10 eV above it."]}}